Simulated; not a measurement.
{"formula": "LiCdPO4", "space_group": "Pna2_1", "property": "second-order optical susceptibility", "method": {"name": "r²SCAN perturbation theory to third order, for the electrons at low frequency with the ions held", "program": "The DFT code, with our own scripts for the figures over directions", "known_error": "In our tests on 17 crystals with gaps over 1.5 eV in r²SCAN, a main entry was typically 15% from the one measured with infrared light and at worst 3 times it, in NaNO₂, and small entries were far rougher."}, "notes": ["The response has local fields but no excitons, and keeps r²SCAN's own gap, which is about 4.1 eV on its k-mesh, though a mesh can miss the band edges.", "d is half of χ⁽²⁾, in Voigt's notation with x, y and z along a, b and c. Symmetry, and Kleinman's at low frequency, gives the entries that aren't listed, and all change sign in the inverted crystal.", "A powder's d is Kurtz and Perry's root mean square over orientations, which ignores phase matching. The largest d is a size, without its sign.", "Miller's ratio is the powder's d over the cube of the mean linear susceptibility.", "The remaining notes are on the crystal's structure and ground state.", "The gap in r²SCAN is typically 20 to 30% too narrow, by our tests."], "values": {"powder_d_pm_per_V": 0.06, "largest_d_with_pump_and_harmonic_polarised_alike_pm_per_V": 0.09, "light_polarised_for_that_d": "at θ = 60° from z and φ = 90° from x", "d_pm_per_V": {"d32": 0.09, "d33": -0.08, "d31": 0.01}, "refractive_indices_for_light_polarised": {"along a": 1.714, "along b": 1.68, "along c": 1.706}, "miller_ratio_pm_per_V": 0.009}, "structure": {"cell": {"a": 10.711, "b": 4.8, "c": 6.305}, "sites": [["Li", "4a", 0.0066, 0.0278, 0], ["Cd", "4a", 0.2166, 0.5489, 0.2638], ["P", "4a", 0.0874, 0.6082, 0.7682], ["O", "4a", 0.0462, 0.2706, 0.2658], ["O", "4a", 0.0917, 0.291, 0.7742], ["O", "4a", 0.1541, 0.7445, 0.9621], ["O", "4a", 0.1542, 0.7349, 0.5707]], "relaxed_in": "r²SCAN", "starting_structure": "a measured one from the Crystallography Open Database"}, "ground_state": {"method": "r²SCAN", "program": "dft", "energy_above_hull_meV_per_atom": 0, "magnetic_order": "none"}, "run_times": {"this_property": ["r²SCAN DFPT Raman tensors and χ⁽²⁾ with their ground state (28 atoms, 24 k-points, 60-point k-mesh for the density and further k-points of its own for the field's response): 3.4 min on 16 vCPUs (Intel Xeon)."]}}